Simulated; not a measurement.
{"formula": "CuAl3As2Se2", "space_group": "P-4m2", "property": "point defect", "of": {"defect": "As on Se's site"}, "method": {"name": "HSE06 supercell at one k-point, with the atoms held where r²SCAN left them after a search in PBEsol, and corrected for its size", "program": "VASP 6.6.1, with our DFT code for the band gap and the permittivities, and pydefect 0.10.1 for the correction", "known_error": "This sort of defect wasn't checked systematically, but donors' levels deeper than 0.1 eV were 0.3 eV from measured ones on average, and anion vacancies' 0.5 eV."}, "notes": ["Charges from +1 to −1 were calculated, in a supercell of 64 atoms whose images lie 11.2 Å apart. There, at one mean-value k-point, away from Γ, VASP relaxed nine defect structures with PBEsol, and then, with r²SCAN, the best at each charge that the defect held. A relaxation stops, often at its first step in the second functional, once it is predicted to gain under 4 meV more in the first or 8 meV in the second, and that gain is counted. One that runs out of steps may have up to 50 meV left. The size correction (after Kumagai and Oba) uses a static permittivity of 9.4 to 9.7 by axis.", "Only the nearest neighbours are listed, so longer bonds may be left out.", "The remaining notes are on the crystal's structure and ground state.", "r²SCAN puts Cu's and Ag's filled d levels too high, so such a compound's gap is typically 0.6 to 1.1 eV too narrow, and can close."], "caution": "Some of these results are doubtful; see the notes after them.", "values": {"host_band_gap_eV": 2.03, "stable_charges": [0, -1], "transition_levels": [{"charges": "0/-1", "above_valence_band_eV": null, "below_conduction_band_eV": null}]}, "structure": {"cell": {"a": 3.972, "c": 11.271}, "sites": [["Cu", "1a", 0, 0, 0], ["Al", "1d", 0, 0, 0.5], ["Al", "2f", 0.5, 0.5, 0.2469], ["As", "2g", 0, 0.5, 0.3728], ["Se", "2g", 0, 0.5, 0.8779]], "relaxed_in": "r²SCAN", "starting_structure": "a calculated one, made by putting other elements into a structure from the Materials Project or the Crystallography Open Database and relaxing it with the learned potential PET-OMat"}, "ground_state": {"method": "r²SCAN", "program": "our DFT code", "energy_above_hull_meV_per_atom": 10, "magnetic_order": "none"}, "notes_on_the_results": {"notes": ["VASP then ran HSE06 on three of the defect's structures and on the perfect cell, with the atoms held. Those are the states that were stable in r²SCAN or might become so, and the hybrid hasn't tested any other charge. The valence-band top is the perfect cell's highest level, moved by r²SCAN's step from its k-point to the true top, and the gap of 2.0 eV is HSE06's by our DFT code.", "A carrier that is widely spread in r²SCAN isn't shown to be localised in the hybrid. In so small a cell its exchange with itself and the size correction then make its level too deep, so that isn't settled. In our tests such acceptors came out 0.15 to 0.35 eV deeper than measured.", "As the Fermi level rises through the gap, the defect's charge goes from 0 to −1. (0/−1) isn't settled, and came out 0.83 eV above the valence-band top and 1.20 eV below the conduction-band bottom. No positive state was found to be stable in the gap (though the crossing (+1/0) lies only 0.04 eV inside the valence band).", "Counting from the valence-band top, the study from r²SCAN's energies, in the same gap, has (0/−1) at 0.44 eV.", "At a charge of −1, it has 2 Cu at 2.35 Å and 2 Al at 2.38 Å, where Se had 2 Cu at 2.42 Å and 2 Al at 2.43 Å. At a charge of 0, with one unpaired electron and 63% of the atoms' spin on one As and two Cu, it has 2 Cu at 2.36 Å and 2 Al at 2.42 Å, where Se had 2 Cu at 2.42 Å and 2 Al at 2.43 Å."]}, "run_times": {"this_property": ["Our DFT code, r²SCAN single point (8 atoms, 50 k-points): 8 s on 4 vCPUs (AMD EPYC).", "Our DFT code, HSE06 single point with band energies (8 atoms, 147 k-points, bands at 3 k-points): 88 s on 16 vCPUs (AMD EPYC).", "Our DFT code, r²SCAN single point with band energies (8 atoms, 150 k-points, bands at 4 k-points): 13 s on 4 vCPUs (AMD EPYC).", "Our DFT code, r²SCAN DFPT Γ-point phonons, permittivity and Born charges with their ground state (8 atoms, 128 k-points, further k-points of its own for the field's response): 41 s on 16 vCPUs (AMD EPYC).", "pydefect, finite-size charge corrections, 16 runs: 2 to 5 s each on 4 vCPUs (AMD EPYC), summing to 41 s.", "Its runs, timed or not, include those on the perfect crystal, and the semilocal search for the defect's structures."]}}